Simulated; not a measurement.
{"compound": "Er(C2H12B2N)3(thf)", "formula": "C10H44B6ErN3O", "g_per_mol": 454.6, "ligands_with_charges_guessed_from_their_bond_lengths": {"C2H12B2N": "[BH3-][N+]([BH3-])(C)C, bound 1 by 2 B and 3 H, 2 by 2 B and 4 H", "thf": "C1CCOC1, bound by 1 O"}, "crystal": "The start is a measured structure (at 193 K, Scott R. Daly et al., 2012, doi:10.1021/ic201852j; COD 4329578). Some of its sites were disordered, and only one of each was kept. As it's used here, it's in Pca2_1 and is made of molecules, with 8 C10H44B6ErN3O in a primitive cell.", "method": "Plane-wave PAW DFT in VASP 6.6.1, at 520 eV, without spin–orbit coupling. rev-vdW-DF2 relaxed the crystal, with its cell and in its starting symmetry unless a mode at Γ proved clearly unstable, and the free molecule. r²SCAN-D4, r²SCAN+rVV10 and, in all but the dearest crystals, PBE0-D4 are single points on those structures. The compound is taken to stay this crystal and to evaporate whole: melting, other crystal forms, the loss of a ligand and decomposition weren't calculated, so a value doesn't show that it can be sublimed. Each molecule is in a cube that keeps it over 9 Å from its images, with a dipole correction. The crystal's k-mesh is 2×1×1 for its energies, in a primitive cell of 10.2×20.2×21.3 Å, and repeats over at least 10.5 Å for its relaxation. PBE0's exact exchange is cut off at 7 Å in both phases. No larger or smaller molecule was tried in the vapour. Its vibrations weren't calculated, so it has no vapour pressure, and the crystal's stability is untested.", "known_errors": ["In a check against measurements, rev-vdW-DF2 met our marks for enthalpies and temperatures, but missed our mark for changes between like compounds. They're mostly halides, carbonyls, cyclopentadienyls and β-diketonates, with no amide or alkoxide. Some vibrations, single points and gases' shapes were redone after its first scores.", "On 69 measured crystals the enthalpy's mean error was 13% in rev-vdW-DF2, 13% in r²SCAN-D4, 19% in r²SCAN+rVV10 and 11% in PBE0-D4, with biases of +8%, +3%, +17% and +3%. Part of that is the measurements', as two of one compound differ by 13% on average, in the 39 that have several. In rev-vdW-DF2 the change between 92 like pairs was off by 14 kJ/mol (81% of its mean size), with the right sign in 40 of the 53 changes of 10 kJ/mol or more.", "On 29, the kelvins at which a measured pressure is reached were off by 8%, 12%, 8% and 12%, in that order of methods, and the pressures by a mean 1.0, 1.6, 1.0 and 1.7 powers of ten. For the 16 metal-organics, hypothetical packings included, log10 of the calculated pressure over the measured one averaged +1.2, +1.9, +0.1 and +2.4, and 9 M(acac)3's entropies of sublimation were 12 to 20% too high, which r²SCAN+rVV10's high enthalpies offset.", "Hypothetical packings were off by 24% in 25 enthalpies and 15% in 6 temperatures, in rev-vdW-DF2. The worst temperature, ZrBr4's, was off by -44%.", "A second DFT program, our DFT code, repeated 44 early crystals' static energies on the same structures. It differed by a mean 1.5% in r²SCAN+rVV10, but was always lower in rev-vdW-DF2: by 4 to 7% for compounds with carbon, and by up to 18% for halides.", "In small crystals, 680 eV (six tested) or finer grids (five) moved the static energies by 0.6% at most. Another 3 Å on the least vacuum and the mesh's least repeat (eleven) moved them by up to 0.3%, or 2% in SbI3. A larger cell for the vibrations moved six crystals' entropies by up to 1.6%, and their lowest optical modes by up to 7%, but in 39 whose first cell had forces of over 0.04 eV/Å it moved the entropy by up to 6%, and in 17 of those a low mode by 10 to 58%. ", "For a random 30 early molecules of over 35 atoms, a longer search of the gas's shapes, from another seed, gained at most 0.6 kJ/mol (0.3% of the static energy). "], "spin": {"net_unpaired_electrons": "0", "about": "No other spin of the crystal's own molecule was calculated. The 4f shell of Er is held in the core, and isn't counted."}, "sublimation": [{"change": "Er(C2H12B2N)3(thf), crystal → Er(C2H12B2N)3(thf), gas", "static_energy_kJ_per_mol": {"rev-vdW-DF2": 141.8, "r²SCAN-D4": 115.5, "r²SCAN+rVV10": 134.7, "PBE0-D4": 114.6, "range": "27.2 kJ/mol, 21% of their mean size"}, "enthalpy_at_298_K_kJ_per_mol_guessed_as_2RT_less": {"rev-vdW-DF2": 136.9, "r²SCAN-D4": 110.6, "r²SCAN+rVV10": 129.7, "PBE0-D4": 109.6, "range": "27.3 kJ/mol, 22% of their mean size"}}], "parts_of_the_first_static_energy_kJ_per_mol": {"parting_the_rigid_molecules_in_rev-vdW-DF2": 147.9, "their_relaxing_in_the_gas_in_rev-vdW-DF2": -6.0, "the_D4_term_of_r²SCAN-D4": 78.3, "the_D4_term_of_PBE0-D4": 121.3}, "in_rev-vdW-DF2": {"mean_bonds_Å": {"measured": {"Er–O": 2.423, "Er–B": 2.802}, "relaxed_crystal": {"Er–O": 2.422, "Er–B": 2.761}, "gas": {"Er–O": 2.455, "Er–B": 2.752}}, "crystal": {"density_g_per_cm3": 1.37, "short_contacts_between_molecules_Å": {"H···H": 1.91, "C···H": 2.73, "B···H": 2.89}, "space_group": "Pca2_1", "hall_symbol": "P 2c -2ac", "cell_Å_and_degrees": [21.317, 10.214, 20.248, 90.0, 90.0, 90.0], "fractional_sites": "Er 0.0035 0.6085 0.2074; Er 0.2264 0.0219 0.0062; O 0.9581 0.8107 0.1695; O 0.1998 0.1276 0.1105; N 0.1234 0.7271 0.3003; N 0.0455 0.4510 0.0677; N 0.8848 0.4705 0.2949; N 0.3311 0.2386 0.9434; N 0.0878 0.0049 0.9268; N 0.2787 0.7315 0.0663; C 0.9187 0.8961 0.2115; C 0.9861 0.8917 0.1170; C 0.9294 0.0346 0.1866; C 0.9446 0.0122 0.1137; C 0.1831 0.7970 0.2862; C 0.1163 0.7142 0.3732; C 0.0079 0.3983 0.0120; C 0.1132 0.4265 0.0546; C 0.8504 0.5143 0.3548; C 0.8580 0.3438 0.2726; C 0.1444 0.0923 0.1504; C 0.2474 0.1848 0.1550; C 0.1536 0.1602 0.2165; C 0.2250 0.1554 0.2245; C 0.3929 0.2815 0.9692; C 0.3168 0.3151 0.8829; C 0.0454 0.1069 0.9001; C 0.0569 0.8757 0.9184; C 0.3455 0.6921 0.0609; C 0.2433 0.6275 0.1017; B 0.1230 0.5873 0.2660; B 0.0664 0.8051 0.2704; B 0.0256 0.3841 0.1350; B 0.0324 0.6022 0.0754; B 0.8787 0.5770 0.2386; B 0.9574 0.4562 0.3101; B 0.3316 0.0860 0.9286; B 0.2792 0.2625 0.9973; B 0.1000 0.0333 0.0020; B 0.1538 0.0077 0.8905; B 0.2493 0.7544 0.9952; B 0.2710 0.8644 0.1047; H 0.9325 0.8811 0.2630; H 0.8699 0.8637 0.2055; H 0.9874 0.8323 0.0719; H 0.0345 0.9162 0.1316; H 0.8876 0.0956 0.1943; H 0.9697 0.0807 0.2119; H 0.9688 0.0957 0.0909; H 0.9016 0.9913 0.0853; H 0.1819 0.8952 0.3086; H 0.1892 0.8053 0.2324; H 0.2226 0.7412 0.3071; H 0.1566 0.6602 0.3935; H 0.0728 0.6604 0.3837; H 0.1144 0.8121 0.3959; H 0.0146 0.2915 0.0088; H 0.0224 0.4453 0.9654; H 0.9582 0.4199 0.0211; H 0.1211 0.3214 0.0463; H 0.1403 0.4581 0.0978; H 0.1285 0.4825 0.0110; H 0.8001 0.5242 0.3434; H 0.8687 0.6099 0.3707; H 0.8565 0.4422 0.3948; H 0.8610 0.2704 0.3123; H 0.8847 0.3092 0.2297; H 0.8085 0.3577 0.2584; H 0.1228 0.6037 0.2059; H 0.1677 0.5202 0.2824; H 0.0641 0.9190 0.2877; H 0.0309 0.2658 0.1340; H 0.0422 0.6620 0.0246; H 0.8245 0.6052 0.2264; H 0.9686 0.3807 0.3550; H 0.0743 0.5313 0.2838; H 0.0178 0.7498 0.2901; H 0.0701 0.7966 0.2098; H 0.0605 0.4286 0.1784; H 0.9707 0.4144 0.1462; H 0.0676 0.6464 0.1190; H 0.9770 0.6145 0.0930; H 0.9036 0.5340 0.1876; H 0.9080 0.6733 0.2583; H 0.9777 0.5662 0.3234; H 0.9824 0.4142 0.2591; H 0.1027 0.1249 0.1232; H 0.1437 0.9847 0.1557; H 0.2497 0.2907 0.1447; H 0.2929 0.1403 0.1428; H 0.1281 0.1097 0.2563; H 0.1370 0.2624 0.2140; H 0.2434 0.2276 0.2597; H 0.2406 0.0573 0.2402; H 0.4295 0.2638 0.9319; H 0.3913 0.3868 0.9811; H 0.4036 0.2266 0.0145; H 0.3142 0.4200 0.8952; H 0.2714 0.2826 0.8632; H 0.3537 0.2998 0.8457; H 0.0336 0.0841 0.8486; H 0.0687 0.2029 0.9026; H 0.0016 0.1093 0.9290; H 0.0122 0.8747 0.9457; H 0.0876 0.7985 0.9380; H 0.0478 0.8576 0.8656; H 0.3662 0.6800 0.1104; H 0.3714 0.7682 0.0338; H 0.3486 0.5986 0.0339; H 0.2459 0.5357 0.0735; H 0.1942 0.6585 0.1066; H 0.2634 0.6126 0.1513; H 0.3419 0.0285 0.9812; H 0.3706 0.0564 0.8873; H 0.2784 0.3743 0.0176; H 0.0515 0.0485 0.0321; H 0.1497 0.9854 0.8315; H 0.2520 0.6571 0.9605; H 0.2885 0.8591 0.1619; H 0.2789 0.0561 0.9076; H 0.2916 0.1861 0.0425; H 0.2272 0.2356 0.9733; H 0.1321 0.1339 0.0056; H 0.1291 0.9399 0.0264; H 0.1861 0.9197 0.9155; H 0.1775 0.1156 0.9008; H 0.2801 0.8432 0.9685; H 0.1945 0.7889 0.0030; H 0.2147 0.8912 0.1023; H 0.3020 0.9497 0.0754"}, "gas": {"Er(C2H12B2N)3(thf)": {"search": "The learned potential OrbMol-v2 relaxed 24 shaken starts, with any groups turned, and no other isomer tried. DFT relaxed the shape that it has in the crystal's start, and the potential's lowest. They ended within 0.3 kJ/mol.", "ligand_atoms_at_bonding_distance": "Er has 6 B and 12 H and 1 O", "dipole_D": 4.18, "structure_Å": "Er -0.205 0.105 0.129; O 1.211 -1.164 -1.425; N 2.207 1.831 1.780; N -1.790 -2.285 1.902; N -2.154 1.842 -1.995; C 1.890 -2.414 -1.062; C 1.933 -0.541 -2.549; C 2.820 -2.717 -2.225; C 3.238 -1.312 -2.667; C 3.255 1.372 2.724; C 2.320 3.300 1.599; C -2.828 -3.261 1.486; C -1.479 -2.485 3.340; C -1.812 2.887 -2.991; C -3.616 1.590 -2.031; B 0.772 1.450 2.342; B 2.363 1.082 0.400; B -2.311 -0.808 1.647; B -0.496 -2.477 1.021; B -1.350 0.518 -2.310; B -1.708 2.317 -0.546; H 1.118 -3.171 -0.886; H 2.450 -2.239 -0.126; H 2.071 0.522 -2.319; H 1.299 -0.645 -3.444; H 3.665 -3.350 -1.920; H 2.274 -3.232 -3.033; H 3.644 -1.276 -3.688; H 3.988 -0.898 -1.975; H 4.252 1.608 2.321; H 3.164 0.285 2.853; H 3.116 1.863 3.699; H 2.185 3.804 2.568; H 1.535 3.634 0.907; H 3.307 3.550 1.181; H -3.744 -3.100 2.075; H -2.458 -4.287 1.637; H -3.052 -3.109 0.422; H -2.389 -2.333 3.940; H -0.721 -1.751 3.645; H -1.089 -3.502 3.500; H -2.098 2.550 -3.999; H -0.728 3.063 -2.962; H -2.336 3.822 -2.742; H -4.158 2.519 -1.797; H -3.865 0.829 -1.280; H -3.908 1.229 -3.030; H 0.721 0.221 2.397; H 0.552 1.945 3.428; H 3.452 1.252 -0.117; H -3.335 -0.564 2.251; H -0.053 -3.606 1.090; H -1.511 0.119 -3.446; H -2.242 3.354 -0.212; H -0.062 1.880 1.537; H 1.492 1.530 -0.366; H 2.162 -0.113 0.617; H -1.429 -0.037 2.037; H -2.479 -0.695 0.434; H 0.373 -1.687 1.427; H -0.797 -2.193 -0.145; H -1.717 -0.359 -1.516; H -0.165 0.790 -2.111; H -0.482 2.437 -0.565; H -2.039 1.431 0.248"}}}, "run_times": ["r²SCAN single point on a molecule, to choose its spin, in VASP (65 atoms): 83 s on 16 vCPUs (Intel Xeon).", "rev-vdW-DF2 relaxation of a crystal and its cell in VASP, 2 runs (520 atoms): 9,822 to 11,360 s each on 32 vCPUs (AMD EPYC).", "single points on a crystal, up to r²SCAN+rVV10, in VASP (520 atoms): 4,009 s on 32 vCPUs (AMD EPYC).", "single points on a crystal, up to PBE0, in VASP (520 atoms): 14,838 s on 32 vCPUs (AMD EPYC).", "rev-vdW-DF2 single point on a molecule in its crystal's shape, in VASP, 2 runs (65 atoms): 174 to 189 s each on 16 vCPUs (AMD EPYC).", "a search of a molecule's shapes, with the learned potential OrbMol-v2 (65 atoms): 172 s on 8 vCPUs (AMD EPYC).", "rev-vdW-DF2 relaxation of a molecule in VASP, 2 runs (65 atoms): 924 to 1,161 s each on 16 vCPUs (AMD EPYC).", "single points on a molecule, up to r²SCAN+rVV10, in VASP (65 atoms): 776 s on 16 vCPUs (AMD EPYC).", "single points on a molecule, up to PBE0, in VASP (65 atoms): 750 s on 16 vCPUs (AMD EPYC)."]}